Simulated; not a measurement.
{"formula": "Fr4HgBi2", "space_group": "R-3m", "property": "refractive index and optical absorption", "method": {"name": "r²SCAN with spin–orbit coupling, by independent particles, with the shift that would give HSE06's gap without the coupling, and without excitons, local fields or phonons", "program": "dft", "known_error": "In our tests it missed 15 measured gaps of compounds of Tl, Pb or Bi by 0.4 eV on average, mostly too low, and eight refractive indices were 4% too high."}, "notes": ["Each transition is smeared by 0.1 eV, which limits how well an onset is placed.", "The remaining notes are on the crystal's structure and ground state.", "Nearly all the compounds of Fr from which the hull is built are copies of like elements' compounds, so a missing competing phase is likelier than usual.", "The ground state's two gaps alone don't show whether spin–orbit coupling has inverted the bands.", "Without spin–orbit coupling, the gap in r²SCAN+rVV10 of a compound of Pb, Bi or Po can be far wider than the real one, as it is in PbTe and Bi₂Te₃.", "With spin–orbit coupling a gap in r²SCAN+rVV10 is usually too narrow, unless the bands are inverted, so it needn't be nearer the real one than the gap without."], "values": {"refractive_index_at_long_wavelengths": 2.69, "electronic_permittivity": 7.24, "refractive_index_at_589_nm": 3.21, "refractive_index_at_589_nm_by_polarisation": {"across c": 2.74, "along c": 4.0}, "birefringence_at_long_wavelengths": 0.586, "birefringence_at_589_nm": 1.26, "abbe_number": null, "onset_of_direct_absorption_at_1_per_μm_eV": 1.08, "onset_above_band_gap_eV": 0.66, "onset_of_direct_absorption_at_10_per_μm_eV": 1.57, "direct_absorption_at_589_nm_per_μm": 22, "efficiency_of_an_ideal_solar_cell_0.5_μm_thick_by_direct_absorption_percent": 7.2}, "structure": {"cell": {"a": 6.604, "c": 32.062}, "sites": [["Fr", "6c", 0, 0, 0.207], ["Fr", "6c", 0, 0, 0.3726], ["Hg", "3a", 0, 0, 0], ["Bi", "6c", 0, 0, 0.0857]], "relaxed_in": "r²SCAN+rVV10", "starting_structure": "a guess, made by putting other elements into another crystal's structure, with its cell estimated from like compounds, by learned potentials and a fit to DFT's volumes"}, "ground_state": {"method": "r²SCAN+rVV10", "program": "dft", "energy_above_hull_meV_per_atom": 0, "magnetic_order": "none"}, "notes_on_the_results": {"notes": ["Every transition is moved up by 0.17 eV, which without the coupling would make the least direct gap 0.88 eV, as in HSE06. The coupling narrows r²SCAN's least direct gap by 0.45 eV, to 0.27 eV, which the shift makes 0.43 eV. It narrows r²SCAN's band gap by 0.19 eV, and the same change turns the 0.61 eV in HSE06 into 0.42 eV.", "Direct absorption that is under 1 per μm, but can still matter in a thick piece, begins at the least direct gap of 0.43 eV.", "Some polarisation reaches 1 per μm at 1.05 eV, and at 1.24 eV all of them do, a spread of 0.19 eV. By axis, it is first reached at 1.05 eV across c and 1.24 eV along c.", "Up to 7 eV, the mean ε₂, smoothed by 0.1 eV, has peaks of 10 at 2.5 eV, 4.9 at 3.8 eV and 3.4 at 5.9 eV.", "Light of 589 nm lies above the direct gap, so the index there is the real part of a complex one, which we haven't tested and which can change fast with the wavelength. The mean index doesn't rise from 656 nm to 486, where it is 3.22 and 2.72, so it has no Abbe number.", "Sunlight (AM1.5G) offers 66.8 mA/cm² above the band gap of 0.42 eV, of which a film 500 nm thick on a mirror, with no reflection at its front, absorbs 46.5. With only the radiative loss of a perfect absorber with that gap, a film's efficiency would be 7.2%.", "Without the coupling, by the same functional and shift, absorption would reach 1 per μm at 1.45 eV, which is 0.84 eV above its band gap of 0.61 eV; the spread between polarisations would be 0.27 eV; at 589 nm the absorption would be 17 per μm and the index 3.66; a film's efficiency would be 10.0%."]}, "run_times": {"this_property": ["r²SCAN single point, 2 runs (7 atoms): 17 s (36 k-points) and 28 s (108 k-points) on 4 vCPUs (Intel Xeon).", "r²SCAN single point with band energies, 2 runs (7 atoms, 64 k-points): 25 s (bands at 8 k-points) and 44 s (bands at 36 k-points) on 4 vCPUs (Intel Xeon).", "HSE06 single point (7 atoms, 32 k-points): 26 s on 16 vCPUs (Intel Xeon).", "r²SCAN+SOC single point with band energies (7 atoms, 32 k-points, with a search for the band edges over many further k-points): 3.5 min on 16 vCPUs (Intel Xeon).", "r²SCAN+SOC ground state and band symmetries (7 atoms, 4×4×4 k-mesh): 74 s on 16 vCPUs (Intel Xeon).", "r²SCAN+SOC single point with independent-particle optics (7 atoms, 64 k-points, 1,728-point k-mesh for the optics, 130 empty bands): 48 min on 16 vCPUs (Intel Xeon).", "r²SCAN single point with independent-particle optics (7 atoms, 64 k-points, 1,728-point k-mesh for the optics, 65 empty bands): 2.3 min on 16 vCPUs (Intel Xeon).", "r²SCAN single point with independent-particle optics (7 atoms, 108 k-points, 65 empty bands, k·p interpolation between the k-points): 4.5 min on 4 vCPUs (AMD EPYC).", "Together these used 15 vCPU-hours."]}}